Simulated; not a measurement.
{"formula": "In5Bi2Te", "space_group": "Cm", "property": "surface energy and work function", "of": {"face": "(0 1 0)", "terminations": ["In1.5Bi1.5 (out of In2Bi2), with In3Te at 3.02 Å beneath it as cut", "In0.5Bi0.5 (out of In2Bi2), with In3Te at 2.98 Å beneath it as cut"]}, "method": {"name": "r²SCAN+rVV10 on a slab", "program": "dft", "known_error": "In our r²SCAN tests, work functions were 0.2 eV too low on average and up to 0.7 (37 faces of 16 crystals), and five elements' mean surface energies within 21% of measurement; compounds' are untested."}, "notes": ["The surface stress is rough: in our test on one face of a metal, it went from 0.8 to 1.9 N/m with the mesh and the thickness.", "The cut shares one plane's atoms unevenly between the two sides, and a face that ends in a whole plane can have very different values.", "The cut breaks 13.1 In–Bi (3.09 to 3.33 Å), 3.9 In–In (3.07 to 3.37 Å), 3.9 In–Te (3.12 Å) and 2.6 Bi–Bi (3.36 Å) bonds per nm², for the two new faces together.", "The slab's two sides differ, so its energy and stress are their means, and any pair of numbers is in the order of the terminations.", "The slab is bare and stoichiometric. A learned potential (PET-OMat) chose its cut and starting positions, from which r²SCAN+rVV10 relaxed it, with its middle held. A reconstruction may have been missed, and no other thickness was tried.", "The values leave out spin–orbit coupling."], "caution": "Some of these results are doubtful; see the notes after them.", "structure": {"cell": {"a": 6.726, "b": 12.148, "c": 6.58, "beta": 120.36}, "sites": [["In", "2a", 0, 0, 0], ["In", "2a", 0.0185, 0, 0.503], ["In", "2a", 0.5094, 0, 0.9249], ["In", "4b", 0.0085, 0.2434, 0.3708], ["Bi", "4b", 0.0087, 0.2471, 0.8775], ["Te", "2a", 0.5139, 0, 0.3897]], "relaxed_in": "r²SCAN+rVV10", "starting_structure": "a calculated one from the Alexandria database", "slab": {"atoms": 48, "thickness_A": 18.2, "surface_cell": {"a": 6.73, "b": 11.36, "gamma": 90.4}}}, "values": {"mean_surface_energy_J_per_m2": 0.51, "work_function_eV": [3.99, 3.94], "mean_tensile_surface_stress_averaged_over_directions_N_per_m": -0.1, "outer_atoms_move_out_from_slab_middle_A": [{"Bi": {"least": -0.76, "greatest": 0.04}, "In": {"least": -0.29, "greatest": -0.1}}, {"Bi": -1.01, "In": -0.61}]}, "ground_state": {"method": "r²SCAN+rVV10", "program": "dft", "energy_above_hull_meV_per_atom": 45, "magnetic_order": "none"}, "notes_on_the_results": {"notes": ["Relaxing forms new In–Bi bonds of 2.89 Å in place of severed ones.", "It moves In atoms by up to 2.1 Å, so the values are of a face that has rearranged, and may no longer end as it was cut.", "Another cut of this face gives 0.45 J/m², as the mean of its two sides.", "The remaining notes are on the crystal's structure and ground state.", "The crystal's relaxation moved far from the starting structure."]}, "run_times": {"this_property": ["The learned potential PET-OMat, first guess at the structure, which DFT may not use (8 atoms): 9 s on 4 vCPUs (Intel Xeon).", "The learned potential PET-OMat, screening and relaxations of candidate slabs, 3 runs (at most 112 atoms): from 59 s (1 face) to 4.8 min (14 faces) on 16 vCPUs, summing to 6.8 min.", "r²SCAN+rVV10 relaxation in a fixed cell, 6 runs (cell with vacuum): from 57 s (24 atoms, 36 k-points, 6 steps) to 3.5 min (48 atoms, 24 k-points, 10 steps) on 16 vCPUs, summing to 16 min.", "r²SCAN+rVV10 relaxation in a fixed cell (48 atoms, 24 k-points, cell with vacuum, 10 steps): 14 s on one H100 GPU.", "r²SCAN+rVV10 single point, 4 runs: from 46 s (8 atoms, 972 k-points) to 8.3 min (16 atoms, 468 k-points) on 4 vCPUs, summing to 14 min.", "r²SCAN+rVV10 single point (48 atoms, 40 k-points, cell with vacuum): 11 s on one H100 GPU.", "r²SCAN+rVV10 single point, 8 runs: from 41 s (24 atoms, 81 k-points, cell with vacuum) to 5.3 min (48 atoms, 36 k-points, cell with vacuum) on 16 vCPUs, summing to 22 min.", "Together these used 13 vCPU-hours and 25 s of an H100.", "These runs were for 7 cuts of its faces together."]}}